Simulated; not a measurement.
{"formula": "ScHf2AlC", "space_group": "P4/mmm", "property": "orbital make-up of the electronic states", "method": {"name": "r²SCAN, with Löwdin's projections of the states", "program": "our DFT code", "known_error": "In our tests on 61 crystals, our DFT code and VASP agreed within 0.05 eV on a centre and 1 point on a share nine times in ten, but another choice of orbitals often changes a share by 10 to 60% of itself, and typically moves a centre by 0.1 eV, or by 0.3 for an early metal's d and 0.7 for a metal's p."}, "notes": ["Our DFT code projects the states on free atoms' orbitals, made orthogonal by Löwdin's method, and our own script averages over energy, so counts and shares are approximate.", "A shell's centre is the mean energy of the middle 80% of its filled states, over all its element's atoms, and its marks are the means around their 10% and 90% points. Its count includes its share of the bonds, so a formally empty shell has one too.", "Energies are from the Fermi level, and states are counted down to −17 eV. A shell may have gaps between its marks, so its centre is a mean and needn't be a level. Weight in a distant band can pull a mark far out, and the centre too.", "Densities of states are of both spins, and are converged to about 5%, except beside narrow peaks and in dips. Those at the Fermi level are averaged over about 0.1 eV, so beside a steep edge they take in its tail.", "The rest of the states lies in shells that aren't named, such as most elements' outer s, or in no orbital, as between the atoms. Most metals' empty p shells aren't projected on, so their neighbours' counts and shares take in part of that weight.", "The d shell of Sc is wide enough to take in part of the neighbours' states, so its weight in the filled states and at the Fermi level can be too high.", "These states are calculated without spin–orbit coupling, which would split Hf 5d."], "structure": {"cell": {"a": 4.458, "c": 4.445}, "sites": [["Sc", "1a", 0, 0, 0], ["Hf", "2e", 0, 0.5, 0.5], ["Al", "1c", 0.5, 0.5, 0], ["C", "1b", 0, 0, 0.5]], "relaxed_in": "r²SCAN", "starting_structure": "a calculated one from the Alexandria database"}, "values": {"filled_shells": {"Sc 3d": {"electrons_per_atom": 1.8, "centre_eV": -2.35, "lower_mark_eV": -6.4, "upper_mark_eV": -0.4}, "Hf 5d": {"electrons_per_atom": 3.0, "centre_eV": -2.63, "lower_mark_eV": -6.8, "upper_mark_eV": -0.5}, "Al 3p": {"electrons_per_atom": 2.6, "centre_eV": -2.39, "lower_mark_eV": -4.8, "upper_mark_eV": -1.6}, "C 2p": {"electrons_per_atom": 3.4, "centre_eV": -3.61, "lower_mark_eV": -5.5, "upper_mark_eV": -2.1}}, "states_at_the_fermi_level_per_eV_per_atom": 0.41, "mean_states_per_eV_per_atom_in_ranges_from_the_fermi_level": {"−1.5 to 0 eV": 0.29, "−0.3 to 0 eV": 0.4, "0 to 0.3 eV": 0.45, "0 to 1.5 eV": 0.83}, "shares_at_the_fermi_level_percent": {"Hf 5d": 65, "Sc 3d": 26, "C 2p": 3, "Al 3p": 1, "the rest": 6}, "states_at_the_fermi_level_per_eV_per_atom_of_its_element": {"Sc 3d": 0.53, "Hf 5d": 0.66, "Al 3p": 0.02, "C 2p": 0.055}}, "ground_state": {"method": "r²SCAN", "program": "our DFT code", "energy_above_hull_meV_per_atom": 77, "magnetic_order": "none"}, "notes_on_the_results": {"notes": ["Within 1.5 eV of the Fermi level the density of states, per eV and atom and averaged over about 0.1 eV, is highest (1.64) at +1.20 eV. Within 1.5 eV of the Fermi level it is lowest (0.13) at −1.30 eV."]}, "run_times": {"this_property": ["Our DFT code, r²SCAN single point with density of states (5 atoms, 8×8×8 k-mesh, 15×15×15 k-mesh for the density of states): 24 s on 4 vCPUs (AMD EPYC)."]}}